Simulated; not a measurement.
{"formula": "Sr2Ga5Al3", "space_group": "P-4m2", "property": "electric field gradients and quadrupole couplings", "method": {"name": "r²SCAN", "program": "dft", "known_error": "In our tests on 74 crystals, 83 quadrupole couplings of various elements lay typically 10% from the measured ones, and within 25% four times in five, though small ones can be far off."}, "notes": ["The gradients are for atoms at rest. Vzz is the tensor's principal value of largest size. A coupling is the size of eQVzz/h, for the isotope's tabulated quadrupole moment Q (Stone, IAEA, INDC(NDS)-0833, 2021). A site's number counts its element's sites in the structure's order."], "caution": "Some of these results are doubtful; see the notes after them.", "values": {"sites": {"Sr": {"Vzz_1e21_V_per_m2": 1.78, "asymmetry": 0.31, "isotope": "87Sr", "quadrupole_coupling_size_MHz": 13.1, "highest_NQR_line_MHz": 2.16}, "Ga1": {"Vzz_1e21_V_per_m2": -6.23, "asymmetry": 0.0, "isotope": "69Ga", "quadrupole_coupling_size_MHz": 25.7, "highest_NQR_line_MHz": 12.9}, "Ga2": {"Vzz_1e21_V_per_m2": -5.91, "asymmetry": 0.0, "isotope": "69Ga", "quadrupole_coupling_size_MHz": 24.4, "highest_NQR_line_MHz": 12.2}, "Ga3": {"Vzz_1e21_V_per_m2": -5.84, "asymmetry": 0.0, "isotope": "69Ga", "quadrupole_coupling_size_MHz": 24.1, "highest_NQR_line_MHz": 12.1}, "Ga4": {"Vzz_1e21_V_per_m2": -2.9, "asymmetry": 0.05, "isotope": "69Ga", "quadrupole_coupling_size_MHz": 12.0, "highest_NQR_line_MHz": 6.01}, "Al1": {"Vzz_1e21_V_per_m2": -2.34, "asymmetry": 0.0, "Vzz_axis": "along c", "isotope": "27Al", "quadrupole_coupling_size_MHz": 8.31, "highest_NQR_line_MHz": 2.49}, "Al2": {"Vzz_1e21_V_per_m2": 1.11, "asymmetry": 0.27, "Vzz_axis": "at right angles to c", "isotope": "27Al", "quadrupole_coupling_size_MHz": 3.94, "highest_NQR_line_MHz": 1.17}}}, "structure": {"cell": {"a": 4.445, "c": 10.841}, "sites": [["Sr", "2g", 0, 0.5, 0.244], ["Ga", "1a", 0, 0, 0], ["Ga", "1b", 0.5, 0.5, 0], ["Ga", "1c", 0.5, 0.5, 0.5], ["Ga", "2g", 0, 0.5, 0.8697], ["Al", "1d", 0, 0, 0.5], ["Al", "2g", 0, 0.5, 0.6347]], "relaxed_in": "r²SCAN", "starting_structure": "a calculated one from the Alexandria database"}, "ground_state": {"method": "r²SCAN", "program": "dft", "energy_above_hull_meV_per_atom": 48, "magnetic_order": "none"}, "notes_on_the_results": {"notes": ["By Löwdin's projections, Al1's p orbital along the axis of Vzz holds 0.81 electrons, and the two across it 0.63 each on average; Al2's p orbital along the axis of Vzz holds 0.70 electrons, and the two across it 0.74 each on average. These counts move charge from anions to cations, so they compare only between sites with like neighbours, and to about 0.03 electron. In our tests an imbalance of under 0.2 electron followed the gradient poorly.", "At Sr, Ga1, Ga2, Ga3 and Ga4, a coarser mesh of k-points may change the gradient by up to a quarter, or by 0.04 × 10²¹ V/m² where it is small.", "The remaining notes are on the crystal's structure and ground state.", "Another structure of this formula, one from Alexandria in space group Ibam, lies 22 meV per atom below the crystal."]}, "run_times": {"this_property": ["r²SCAN single point with electric field gradients (10 atoms, 1,960 k-points): 18 s on 16 vCPUs (AMD EPYC).", "r²SCAN single point with electric field gradients (10 atoms, 800 k-points): 62 s on 4 vCPUs (Intel Xeon).", "r²SCAN single point (10 atoms, 384 k-points): 17 s on 4 vCPUs (AMD EPYC).", "Together these used 10 vCPU-minutes."]}}